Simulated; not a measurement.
{"formula": "ScHfPt2", "space_group": "Cmcm", "property": "Bader charges", "method": {"name": "r²SCAN, with Bader's analysis of the density", "program": "our DFT code", "known_error": "In our tests on over 100 crystals, our DFT code's and VASP's mean charges of an element differed by 0.01 e in the median, and by about 0.3 e at most, in perchlorates, where our DFT code's match a calculation with all the electrons."}, "notes": ["Sites are numbered by element in the order of the structure's list, and are given only where an element's atoms differ by 0.05 e or more.", "A Bader charge is not an oxidation state: in a salt it's usually smaller, and in an alloy it also counts how the atoms share the space.", "Our own script averages the atoms' charges, and gives any maximum of the density on a bond between two like atoms of a non-metal or metalloid to those atoms.", "Electrons between the atoms, as in an electride, count as an atom's unless the density has a maximum there.", "The values leave out spin–orbit coupling."], "values": {"mean_charges_e": {"Sc": 1.67, "Hf": 1.87, "Pt": -1.77}, "charges_of_unlike_sites_e": {"Pt1": -1.58, "Pt2": -1.95}, "mean_basin_volumes_Å3": {"Sc": 9.7, "Hf": 13.5, "Pt": 24.7}}, "structure": {"cell": {"a": 3.508, "b": 19.263, "c": 4.297}, "sites": [["Sc", "4c", 0, 0.0585, 0.25], ["Hf", "4c", 0, 0.8074, 0.25], ["Pt", "4c", 0, 0.4397, 0.25], ["Pt", "4c", 0, 0.6683, 0.25]], "relaxed_in": "r²SCAN", "starting_structure": "a calculated one from the Alexandria database"}, "ground_state": {"method": "r²SCAN", "program": "our DFT code", "energy_above_hull_meV_per_atom": 33, "magnetic_order": "none"}, "run_times": {"this_property": ["Our DFT code, r²SCAN single point with Bader charges (8 atoms, 640 k-points): 34 s on 4 vCPUs (AMD EPYC)."]}}